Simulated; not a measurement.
{"formula": "YIrIn4Ga", "space_group": "P4/mmm", "property": "relaxed structure and formation energy", "method": {"name": "r²SCAN", "program": "dft", "known_error": "On alloys and other crystals with few anions or none in our tests, it missed measured formation enthalpies by 0.05 eV per atom and volumes by 1.5% on average. Its competing phases and elements may have used any of our builds. Put on one zero, their energies agreed within 0.13 meV per atom in nine of ten, but about one magnetic run in fifty ended in another state."}, "notes": ["A learned potential took the relaxation's first steps, and DFT finished it. No distortion of lower symmetry was looked for, except any that an order of spins or orbitals brings, so the crystal may be unstable against one.", "The values with spin–orbit coupling rest on a further run, with no atom moved. All the others leave it out.", "The hull is built from a list of measured and predicted phases of these elements, in the same method. Most of those were relaxed by a learned potential and then loosely by DFT, which in a few left the potential's cell as it was.", "In our tests the cohesive energies of 22 transition metals missed by 0.4 eV per atom on average, and a compound carries its elements' errors in proportion.", "The states at the Fermi level are averaged over about 0.1 eV.", "The formation energy is relative to hcp Y (ferromagnetic in r²SCAN, unlike the real metal; the moments lower that metal by about 40 meV per Y atom), fcc Ir, tetragonal In and α-Ga.", "Our list of phases has no other structure of this formula, so none was compared."], "structure": {"cell": {"a": 4.579, "c": 7.37}, "sites": [["Y", "1a", 0, 0, 0], ["Ir", "1b", 0, 0, 0.5], ["In", "4i", 0, 0.5, 0.2966], ["Ga", "1c", 0.5, 0.5, 0]], "relaxed_in": "r²SCAN", "before_relaxation": {"source": "a calculated one from the Open Quantum Materials Database", "space_group": "P4/mmm", "cell": {"a": 4.627, "c": 7.419}, "sites": [["Y", "1a", 0, 0, 0], ["Ir", "1b", 0, 0, 0.5], ["In", "4i", 0, 0.5, 0.2956], ["Ga", "1c", 0.5, 0.5, 0]]}}, "values": {"formation_energy_eV_per_atom": -0.461, "energy_above_hull_meV_per_atom": 58, "cohesive_energy_eV_per_atom": 3.84, "band_gap_eV": 0.0, "states_at_fermi_level_per_eV_per_atom": 0.32, "unenhanced_sommerfeld_coefficient_mJ_per_K2_per_mol_of_atoms": 0.75, "density_g_per_cm3": 8.71, "volume_Å3_per_atom": 22.07, "magnetic_order": "none", "formation_energy_with_spin_orbit_eV_per_atom": -0.46, "band_gap_with_spin_orbit_eV": 0.0, "states_at_fermi_level_with_spin_orbit_per_eV_per_atom": 0.32, "dimensions_of_bonding": 3, "is_polar": false, "nearest_neighbours_Å": {"Ir–In": 2.74, "In–Ga": 3.17, "Y–In": 3.17}, "neighbours": {"Y": "8 In at 3.17 Å and 4 Ga at 3.24 Å", "Ir": "8 In at 2.74 Å [cube]", "In": "2 Ir at 2.74 Å, 5 In (1 at 3.00 and 4 at 3.24 Å), 2 Y at 3.17 Å and 2 Ga at 3.17 Å", "Ga": "8 In at 3.17 Å and 4 Y at 3.24 Å [cuboctahedron]"}, "shortest_distances_of_other_pairs_Å": {"Y–Ir": 3.69}, "lowest_mixture_of_other_formulas": [{"formula": "YIrIn5", "space_group": "P4/mmm", "share_of_atoms": 0.556, "formation_energy_eV_per_atom": -0.482, "structure_is_by_analogy": true}, {"formula": "Y2Ir3Ga9", "space_group": "Cmcm", "share_of_atoms": 0.222, "formation_energy_eV_per_atom": -0.739, "structure_is_from": "the Materials Project"}, {"formula": "Y2IrIn8", "space_group": "P4/mmm", "share_of_atoms": 0.175, "formation_energy_eV_per_atom": -0.501, "structure_is_by_analogy": true}, {"formula": "In", "share_of_atoms": 0.048}], "energy_above_that_mixture_meV_per_atom": 58}, "notes_on_the_results": {"notes": ["No lower state came from starting with parallel or opposed spins."]}, "run_times": {"relaxation_and_ground_state": ["The learned potential PET-MAD, first guess at the structure, which DFT may not use (7 atoms): 15 s on 4 vCPUs (AMD EPYC).", "r²SCAN single point, 10 runs: from 6 s (7 atoms, 256 k-points, light settings) to 25 s (14 atoms, 96 k-points, spin-polarised, light settings) on 4 vCPUs (AMD EPYC), summing to 2.2 min.", "r²SCAN relaxation (7 atoms, 256 k-points, 4 steps): 13 s on 4 vCPUs (AMD EPYC).", "r²SCAN single point with band energies (7 atoms, 294 k-points, bands at 157 k-points): 12 s on 4 vCPUs (AMD EPYC).", "r²SCAN single point with density of states (7 atoms, 128 k-points, 1,024-point k-mesh for the density of states): 15 s on 4 vCPUs (AMD EPYC).", "r²SCAN+SOC single point with density of states (7 atoms, 128 k-points, 1,024-point k-mesh for the density of states): 17 s on 16 vCPUs (Intel Xeon).", "Together these used 17 vCPU-minutes."]}}